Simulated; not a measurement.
{"formula": "YbAs", "space_group": "Fm-3m", "property": "altermagnetism and spin splitting", "method": {"name": "r²SCAN", "program": "dft", "known_error": "Its classing of a given order agreed with a second analysis for all 137 antiferromagnets in our tests, so it is as sure as the calculated order and structure."}, "notes": ["The values leave out spin–orbit coupling.", "The remaining notes are on the crystal's structure and ground state.", "r²SCAN binds trivalent Yb too weakly, by about 0.6 eV for each Yb atom beyond its usual error, and divalent YbCl₂ by 0.4, in our tests against measurement. It also puts Yb's filled 4f levels too high, which narrows the gap of a compound of divalent Yb or closes it."], "caution": "The crystal's structure or ground state is in some doubt; see the notes after the results.", "structure": {"cell": {"a": 5.777}, "sites": [["Yb", "4a", 0, 0, 0], ["As", "4b", 0.5, 0.5, 0.5]], "relaxed_in": "r²SCAN", "starting_structure": "a measured one from the Crystallography Open Database"}, "values": {"is_altermagnet": false, "largest_spin_moment_within_a_sphere_μB": 0.47}, "measured": ["Measured: ordered moment 0.82 μB (for Yb)."], "ground_state": {"method": "r²SCAN", "program": "dft", "energy_above_hull_meV_per_atom": 0, "magnetic_order": "antiferromagnetic"}, "notes_on_the_results": {"notes": ["In the calculated order, spins are opposed in 2/3 of the Yb–Yb pairs at 4.08 Å and in none at 5.78 Å. The real crystal's pattern can be another.", "It isn't an altermagnet, since a translation takes one spin's atoms to the other's, which makes the two spins' bands the same at every k-point. None of the orders that were searched is one.", "The remaining notes are on the crystal's structure and ground state.", "DFT often gives a metal weak moments that the real one lacks, so this one's may not be real.", "Spin–orbit coupling takes the ground state's density of states at the Fermi level from 2.26 to 3.21 per eV per atom. So large a change may come from a sharp peak, and is then unreliable.", "Spin–orbit coupling takes the ground state's largest spin moment from 0.47 to 0.29 μB."]}}